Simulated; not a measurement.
{"formula": "CdCr2S4", "space_group": "Fd-3m", "property": "relaxed structure and ground state", "method": {"name": "PBEsol", "program": "VASP 6.6.1", "in_general": "The crystal is relaxed with density functional theory in VASP, a plane-wave PAW code, using PBEsol, a GGA functional, with spin. DFT starts from a learned potential's guess (PET-MAD or PET-OMat) where that lies near the starting structure, and from the starting structure too where the guess goes far. A few collinear magnetic orders are tried wherever a moment survives, and the relaxation keeps the starting symmetry unless such an order lowers it. All this is at 0 K, for perfectly ordered crystals, without zero-point energy, spin–orbit coupling, a Hubbard U or long-range dispersion forces. VASP gives the energies, forces and stresses, and our own optimiser moves the atoms and the cell, with the stress corrected for the finite cutoff."}, "caution": "Some of these results are doubtful; see the notes after them.", "structure": {"origin_choice": 2, "cell": {"a": 10.153}, "sites": [["Cd", "8a", 0.125, 0.125, 0.125], ["Cr", "16d", 0.5, 0.5, 0.5], ["S", "32e", 0.2659, 0.2659, 0.2659]], "relaxed_in": "PBEsol", "starting_structure": "a measured one from the Crystallography Open Database", "before_relaxation": {"space_group": "Fd-3m", "origin_choice": 2, "cell": {"a": 10.217}, "sites": [["Cd", "8a", 0.125, 0.125, 0.125], ["Cr", "16d", 0.5, 0.5, 0.5], ["S", "32e", 0.2643, 0.2643, 0.2643]]}}, "values": {"volume_Å3_per_atom": 18.69, "density_g_per_cm3": 4.38, "formation_energy_eV_per_atom": -0.699, "band_gap_eV": 0.2, "least_direct_gap_eV": 0.6, "magnetic_order": "ferromagnetic", "net_spin_moment_μB_per_formula_unit": 6.0, "largest_atomic_spin_moment_μB": 2.66}, "measured": ["Measured at an unlisted temperature: a = 10.217 Å (Physik (Berlin) 180, 244, 1992; COD 1541138). The relaxed volume is 1.9% smaller. In the measured cell, the relaxed fractional coordinates put every atom within 0.03 Å of its measured place."], "notes_on_the_results": {"notes": ["Relaxed CdCr₂S₄: space group Fd-3m, 14 atoms in the primitive cell, 18.69 Å³ per atom, 4.38 g/cm³", "Neighbours: Cd has 4 S at 2.48 Å [CdS₄ tetrahedron]. Cr has 6 S at 2.39 Å [CrS₆ octahedron, angles 82 to 98°]. S has 3 Cr at 2.39 Å and 1 Cd at 2.48 Å. The shortest Cr–Cr distance is 3.59 Å.", "Formation energy: −0.699 eV per atom, from hcp Cd (space group P6_3/mmc), bcc Cr (space group Im-3m) and orthorhombic S₈ (space group Fddd).", "Magnetism: undecided, since the lowest states are too close to rank with confidence. One has opposed spins and no net moment, and the results here are for another, which is ferromagnetic, with a net moment of 6.00 μB per formula unit (μ₀M = 0.535 T). The moments within atomic spheres, whose radii are about 0.4 of each atom's shortest bond and so grow with it, are Cr 2.66, S −0.04 μB.", "This is the lowest state found from six collinear starts. On the structure relaxed from parallel spins, rougher runs with fewer k-points give the states these energies in meV per Cr, by the share of Cr–Cr pairs that are opposed: parallel, 0; 1/4 at 3.59 Å and half at 6.22 Å, +4.6; 1/3 at 3.59 Å and 2/3 at 6.22 Å, +5.4; 2/3 at 3.59 Å and 1/3 at 6.22 Å, +30. With each relaxed and with the full k-points, the best other state lies 2.4 meV per Cr higher. The gap depends on the order: in PBEsol and on the same k-points, the other state, with opposed spins and no net moment, has a gap that is 0.71 eV wider. The list leaves out further states, from +45 up.", "Band gap (PBEsol): 0.20 eV, from the top of the valence bands at a point near k = (0.63, 0.63, 0) in the majority spin to the bottom of the conduction bands at Γ in the other. The least direct gap within one spin is 0.60 eV, at Γ. Here k is in the reciprocal axes of the conventional cell."]}, "run_times": {"this_calculation": ["VASP, PBEsol single point, 6 runs (14 atoms): from 26 s (4×4×4 k-mesh, light settings) to 1.8 min (128 k-points, spin-polarised) on 16 vCPUs (AMD EPYC), summing to 6.2 min.", "VASP, PBEsol single point, 5 runs (28 atoms, spin-polarised): from 2.9 min to 4.5 min (both of those: 32 k-points, light settings) on 32 vCPUs, summing to 19 min.", "The learned potential PET-OMat, finite-difference Hessian to precondition DFT's relaxation, 3 runs: from 10 s (14 atoms) to 14 s (28 atoms) on 4 vCPUs, summing to 36 s.", "VASP, PBEsol relaxation (14 atoms, 4×4×4 k-mesh, spin-polarised, 3 steps): 2.4 min on 16 vCPUs (Intel Xeon).", "VASP, PBEsol relaxation, 2 runs (28 atoms, spin-polarised): 9.1 min (25 k-points, 4 steps) and 16 min (36 k-points, 5 steps) on 32 vCPUs (AMD EPYC).", "VASP, PBEsol single point with band energies (14 atoms, 128 k-points, bands at 44 k-points, spin-polarised): 5.3 min on 16 vCPUs (AMD EPYC).", "Together these used 28 vCPU-hours."]}}